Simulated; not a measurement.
{"formula": "CuSCN", "space_group": "R3m", "property": "shifts of the vibrations at Γ with pressure", "method": {"name": "harmonic modes at Γ, from force constants by perturbation theory in r²SCAN, in cells with 2% less and more volume, with the shape and atoms relaxed", "program": "The DFT code, with our own scripts for the modes and their slopes", "known_error": "In our tests on 14 insulators without moments, half of 62 measured slopes, all under 10 cm⁻¹ per GPa, were met within 0.4, and nine in ten within 1.1."}, "notes": ["A Grüneisen parameter is −d ln ν/d ln V, and a slope is that times the frequency over the bulk modulus, both at zero pressure and 0 K.", "In our tests, two codes' Grüneisen parameters differed by up to 0.15 for lines above 170 cm⁻¹, and mostly by up to 0.4 for those from 90 to 150, and none under 90 was compared. For a line near 90 cm⁻¹ that pressure softens fast, they were −5.9 and −4.4.", "Polar modes are taken at their transverse frequencies.", "The remaining notes are on the crystal's structure and ground state.", "r²SCAN puts Cu's and Ag's filled d levels too high, so such a compound's gap is typically 0.6 to 1.1 eV too narrow, and can close."], "structure": {"cell": {"a": 3.788, "c": 16.377}, "sites": [["Cu", "3a", 0, 0, 0], ["C", "3a", 0, 0, 0.1862], ["N", "3a", 0, 0, 0.115], ["S", "3a", 0, 0, 0.2876]], "relaxed_in": "r²SCAN", "starting_structure": "a calculated one from the Materials Project"}, "values": {"highest_mode_slope_cm-1_per_GPa": 6.0, "highest_mode_gruneisen_parameter": 0.12, "least_gruneisen_parameter_of_modes_from_50_cm-1": -0.27, "modes": [{"frequency_cm-1": 119, "symmetry": "E", "allowed_in": "Raman and infrared", "gruneisen_parameter": 0.8, "slope_cm-1_per_GPa": 2.0, "kinetic_energy_and_motion": "N 50%, Cu 30%, C 20%"}, {"frequency_cm-1": 203, "symmetry": "E", "allowed_in": "Raman and infrared", "gruneisen_parameter": 2.58, "slope_cm-1_per_GPa": 11.7, "kinetic_energy_and_motion": "S 68%, Cu 18%; turns SCN groups"}, {"frequency_cm-1": 275, "symmetry": "A1", "allowed_in": "Raman and infrared", "gruneisen_parameter": 1.2, "slope_cm-1_per_GPa": 7.3, "kinetic_energy_and_motion": "Cu 47%, S 38%"}, {"frequency_cm-1": 426, "symmetry": "E", "allowed_in": "Raman and infrared", "gruneisen_parameter": -0.27, "slope_cm-1_per_GPa": -2.5, "kinetic_energy_and_motion": "C 70%, N 24%; bends SCN groups"}, {"frequency_cm-1": 782, "symmetry": "A1", "allowed_in": "Raman and infrared", "gruneisen_parameter": 0.38, "slope_cm-1_per_GPa": 6.7, "kinetic_energy_and_motion": "N 39%, S 35%, C 25%; stretches C–S"}, {"frequency_cm-1": 2198, "symmetry": "A1", "allowed_in": "Raman and infrared", "gruneisen_parameter": 0.12, "slope_cm-1_per_GPa": 6.0, "kinetic_energy_and_motion": "C 58%, N 42%; stretches C–N"}], "bulk_modulus_GPa": 45, "percent_change_of_axes_for_1_percent_of_volume": {"a": 0.48, "c": 0.05}}, "ground_state": {"method": "r²SCAN", "program": "dft", "energy_above_hull_meV_per_atom": 286, "magnetic_order": "none"}, "notes_on_the_results": {"notes": ["A separate calculation of its harmonic spectrum, by frozen waves, found no imaginary mode at its own wavevectors."]}, "run_times": {"this_property": ["r²SCAN relaxation in a fixed cell, 5 runs (4 atoms, 675 k-points): from 13 s (1 step) to 23 s (4 steps) on 4 vCPUs (Intel Xeon), summing to 91 s.", "r²SCAN DFPT Γ-point phonons with their ground state, 3 runs (4 atoms, 196 k-points): 26 s each on 4 vCPUs (Intel Xeon), summing to 78 s.", "Together these used 11 vCPU-minutes."]}}